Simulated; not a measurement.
{"formula": "Ce4O4Se3", "space_group": "Amm2", "property": "a calculation that gave no result", "of": {"calculation": "magnetocrystalline anisotropy", "settings": {"functional": "r2SCAN", "self-consistent": false}}, "method": {"name": "magnetocrystalline anisotropy, for the crystal as relaxed in r²SCAN", "program": "dft"}, "notes": ["The remaining notes are on the crystal's structure and ground state.", "A real form can lie above another if it is made at high pressure or temperature. DFT can also misrank two forms, as r²SCAN puts rutile above anatase, and hcp Co above bcc.", "r²SCAN leaves the 4f electron of trivalent Ce at the Fermi level, which can make an insulator a metal. A partly filled 4f shell has several states in r²SCAN, and a calculation can end in one that is up to 0.1 eV per atom above the lowest.", "Without a U, r²SCAN can turn an insulating oxide or halide with moments into a metal.", "r²SCAN can give a metal moments that are too large, or that the real one lacks, and can choose the wrong order."], "caution": "The crystal's structure or ground state is in some doubt; see the notes after the results.", "structure": {"cell": {"a": 8.523, "b": 4.04, "c": 12.983}, "sites": [["Ce", "2a", 0, 0, 0], ["Ce", "2b", 0.5, 0, 0.0171], ["Ce", "4c", 0.2382, 0, 0.6852], ["O", "2a", 0, 0, 0.5885], ["O", "2b", 0.5, 0, 0.6167], ["O", "4c", 0.2449, 0, 0.0881], ["Se", "2a", 0, 0, 0.3123], ["Se", "4c", 0.3506, 0, 0.3574]], "relaxed_in": "r²SCAN", "starting_structure": "a measured one from the Crystallography Open Database"}, "ground_state": {"method": "r²SCAN", "program": "dft", "energy_above_hull_meV_per_atom": 58, "magnetic_order": "ferromagnetic", "kind_of_order_is_decided_in_this_method": false}, "notes_on_the_results": {"notes": ["The anisotropy is not settled, since the spins' response to spin–orbit coupling could not be solved.", "The remaining notes are on the crystal's structure and ground state.", "The crystal lies 58 meV per atom above another structure of this formula, one built by analogy in space group Pbam.", "The magnetic order is undecided, since an order that lay near or below parallel spins in rougher runs has no final run on this structure."]}, "run_times": {"this_calculation": ["r²SCAN single point with force-theorem magnetic anisotropy, stopped by an error (22 atoms, 90 k-points, spin-polarised): 17 min on 16 vCPUs (AMD EPYC)."]}}